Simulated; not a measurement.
{"formula": "Ni5CuZn2", "space_group": "Pbam", "property": "relaxed structure and formation energy", "method": {"name": "r²SCAN", "program": "dft", "known_error": "On magnetic metals in our tests, it missed measured formation enthalpies by 0.08 eV per atom and volumes by 2% on average. Its competing phases and elements may have used any of our builds. Put on one zero, their energies agreed within 0.13 meV per atom in nine of ten, but about one magnetic run in fifty ended in another state."}, "notes": ["A learned potential took the relaxation's first steps, and DFT finished it. No distortion of lower symmetry was looked for, except any that an order of spins or orbitals brings, so the crystal may be unstable against one.", "The hull is built from a list of measured and predicted phases of these elements, in the same method. Most of those were relaxed by a learned potential and then loosely by DFT, which in a few left the potential's cell as it was.", "In our tests the cohesive energies of 22 transition metals missed by 0.4 eV per atom on average, and a compound carries its elements' errors in proportion.", "The states at the Fermi level are averaged over about 0.1 eV.", "A label such as Ni1 counts that element's sites, in the structure's order.", "The formation energy is relative to ferromagnetic fcc Ni, fcc Cu and hcp Zn.", "Our list of phases has no other structure of this formula, so none was compared.", "r²SCAN can give a metal moments that are too large, or that the real one lacks, and can choose the wrong order."], "structure": {"cell": {"a": 4.993, "b": 9.981, "c": 3.576}, "sites": [["Ni", "2a", 0, 0, 0], ["Ni", "4g", 0.0072, 0.2479, 0], ["Ni", "4h", 0.2463, 0.6262, 0.5], ["Cu", "2c", 0, 0.5, 0], ["Zn", "4h", 0.2444, 0.8744, 0.5]], "relaxed_in": "r²SCAN", "before_relaxation": {"source": "a calculated one from the Alexandria database", "space_group": "Pbam", "cell": {"a": 5.058, "b": 10.1, "c": 3.623}, "sites": [["Ni", "2a", 0, 0, 0], ["Ni", "4g", 0.008, 0.2484, 0], ["Ni", "4h", 0.2463, 0.6255, 0.5], ["Cu", "2c", 0, 0.5, 0], ["Zn", "4h", 0.2439, 0.8737, 0.5]]}}, "values": {"formation_energy_eV_per_atom": -0.095, "energy_above_hull_meV_per_atom": 32, "cohesive_energy_eV_per_atom": 3.86, "band_gap_eV": 0.0, "states_at_fermi_level_per_eV_per_atom": 0.7, "unenhanced_sommerfeld_coefficient_mJ_per_K2_per_mol_of_atoms": 1.66, "density_g_per_cm3": 9.09, "volume_Å3_per_atom": 11.14, "magnetic_order": "ferromagnetic", "kind_of_order_is_decided_in_this_method": true, "net_moment_μB_per_formula_unit": 2.15, "dimensions_of_bonding": 3, "is_polar": false, "nearest_neighbours_Å": {"Ni–Ni": 2.47, "Ni–Zn": 2.48, "Ni–Cu": 2.5}, "neighbours": {"Ni1": "6 Ni (2 at 2.47 and 4 at 2.53 Å), 2 Cu at 2.50 Å and 4 Zn at 2.50 Å [cuboctahedron]", "Ni2": "7 Ni at 2.47 to 2.53 Å, 4 Zn (2 at 2.50 and 2 at 2.52 Å) and 1 Cu at 2.52 Å [cuboctahedron]", "Ni3": "4 Zn (1 at 2.48, 1 at 2.49 and 2 at 2.51 Å), 6 Ni (2 at 2.49 and 4 at 2.53 Å) and 2 Cu at 2.51 Å [cuboctahedron]", "Cu": "8 Ni (2 at 2.50, 4 at 2.51 and 2 at 2.52 Å) and 4 Zn at 2.53 Å [cuboctahedron]", "Zn": "10 Ni at 2.48 to 2.52 Å and 2 Cu at 2.53 Å [cuboctahedron]"}, "shortest_distances_of_other_pairs_Å": {"Zn–Zn": 3.5, "Cu–Cu": 3.58}, "lowest_mixture_of_other_formulas": [{"formula": "NiZn", "space_group": "P4/mmm", "share_of_atoms": 0.5, "formation_energy_eV_per_atom": -0.254, "structure_is_from": "the Materials Project"}, {"formula": "Ni", "share_of_atoms": 0.375}, {"formula": "Cu", "share_of_atoms": 0.125}], "energy_above_that_mixture_meV_per_atom": 32}, "notes_on_the_results": {"notes": ["The relaxed crystal is itself among the listed phases, one from Alexandria."]}, "run_times": {"relaxation_and_ground_state": ["The learned potential PET-OMat, first guess at the structure, which DFT may not use (16 atoms): 9 s on 4 vCPUs (Intel Xeon).", "r²SCAN single point, 2 runs (16 atoms): 18 s (252 k-points, light settings) and 23 s (60 k-points, spin-polarised) on 4 vCPUs.", "r²SCAN single point, 12 runs (spin-polarised): from 13 s (16 atoms, 252 k-points, light settings) to 2.0 min (16 atoms, 512 k-points) on 16 vCPUs, summing to 9.5 min.", "r²SCAN relaxation, 2 runs (16 atoms, 216 k-points, spin-polarised, 5 steps): 25 to 48 s each on 16 vCPUs.", "r²SCAN single point, 14 runs (spin-polarised, light settings): from 82 s (16 atoms, 252 k-points) to 5.5 min (32 atoms, 120 k-points) on 16 vCPUs, summing to 44 min.", "r²SCAN single point, 2 runs (spin-polarised, light settings): 2.9 min (16 atoms, 252 k-points) and 5.1 min (32 atoms, 120 k-points) on 32 vCPUs (AMD EPYC).", "r²SCAN single point with band energies (16 atoms, 512 k-points, bands at 240 k-points, spin-polarised): 2.4 min on 16 vCPUs (Intel Xeon).", "Together these used 19 vCPU-hours."]}}